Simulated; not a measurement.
{"formula": "Pd3Cu4Au", "space_group": "P4/mmm", "property": "optical response and colour of a metal", "method": {"name": "r²SCAN", "program": "dft", "known_error": "In our tests on 21 metals, its reflectance near 633 nm missed the measured one by 4 percentage points in the median, but by 19 to 28 in copper, TiN and AuAl₂, and in an earlier test by 38 in VN."}, "notes": ["The spectrum is that of independent particles, without local fields or spin–orbit coupling. The free electrons' damping isn't calculated, but taken as 0.1 eV. The transitions between bands are smeared by 0.1 eV, and their lifetimes, which would smooth peaks and dips, are left out.", "A reflectance is a flat surface's at normal incidence, and the colour is that of its mirror reflection in daylight. They and ε are means over polarisations. The film is free-standing and has that mean ε, and the sunlight is AM1.5G. The sphere is far smaller than the wavelength, and a value for a range is a mean over photon energy.", "r²SCAN puts the filled d bands of Cu too high, so any transitions from them begin too low, in a true metal by some tenths of an eV.", "The lowest plasmon is taken as the first energy at which ε₁ rises through zero with an ε₂ under 2, or under 5 if that zero is sharp."], "structure": {"cell": {"a": 3.023, "c": 11.834}, "sites": [["Pd", "1a", 0, 0, 0], ["Pd", "2g", 0, 0, 0.2464], ["Cu", "2h", 0.5, 0.5, 0.1225], ["Cu", "2h", 0.5, 0.5, 0.368], ["Au", "1b", 0, 0, 0.5]], "relaxed_in": "r²SCAN", "starting_structure": "a calculated one from the Alexandria database"}, "values": {"unscreened_plasma_energy_of_free_electrons_eV": 5.83, "least_unscreened_plasma_energy_over_polarisations_eV": 5.74, "polarisation_of_plasmon_and_onset": "none, as they are those of the mean ε", "lowest_plasmon_eV": null, "interband_onset_eV": null, "reflectance_percent": {"450 nm": 56, "550 nm": 61, "633 nm": 65, "650 nm": 66}, "permittivity_at_633_nm": {"ε1": -9.9, "ε2": 17}, "interband_ε2": {"0.5 eV": 37, "0.75 eV": 36, "1 eV": 32, "1.25 eV": 32, "1.5 eV": 27, "2 eV": 16, "3 eV": 9.5, "5 eV": 5.2}, "plasmonic_quality_−ε1/ε2_at_633_nm": 0.58, "colour_CIELAB": {"L*": 83, "a*": 1, "b*": 5, "C*": 5}, "sunlight_absorbed_by_an_opaque_piece_percent": 33, "daylight_through_a_10_nm_film_percent": 28, "width_of_hyperbolic_range_eV": 0.0, "absorption_of_a_small_sphere_in_water_um2_per_um3": {"400 to 700 nm": 20, "700 to 1350 nm": 4.4}, "mean_interband_ε2_from_800_to_2500_nm": 33}, "ground_state": {"method": "r²SCAN", "program": "dft", "energy_above_hull_meV_per_atom": 14, "magnetic_order": "none"}, "notes_on_the_results": {"notes": ["The free electrons' plasma energy is 5.83 eV (5.9 across c and 5.7 along c). The mean ε₁ first rises through zero at 6.85 eV, but with an ε₂ of 3.1 that is too damped to count as a plasmon. With such a loss a zero counts only if its width is under a fifth of its energy, and this one's width is 5.46 eV. The mean ε has no plasmon up to 24 eV.", "The mean ε₂ of the transitions between bands is already over 1 at 0.3 eV, the lowest energy that is looked at, so no onset is given.", "At 633 nm, depending on the polarisation, it reflects 64% across c and 67% along c, a contrast of 3 points.", "The absorption of a small sphere of it in water has no strong, clear peak between 0.5 and 5 eV, but rises to 84 μm² per μm³ by 5 eV. The sphere's plasmon needs ε₁ near −3.5 and a small ε₂."]}, "run_times": {"this_property": ["r²SCAN single point with independent-particle optics (8 atoms, 588 k-points, 147-point k-mesh for the optics, 126 bands, k·p interpolation between the k-points): 93 s on 4 vCPUs (AMD EPYC)."]}}